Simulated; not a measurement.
{"formula": "Li2PaO3", "space_group": "Cmmm", "property": "magnetic ground state among collinear orders", "method": {"name": "r²SCAN", "program": "dft", "known_error": "On compounds of Ce, Yb and the actinides in our tests, it told rightly whether a magnet has a net moment or is an antiferromagnet in 29 of 41, and gave moments to 30 of 43 that have no magnetic order. Its competing phases and elements may have used any of our builds. Put on one zero, their energies agreed within 0.13 meV per atom in nine of ten, but about one magnetic run in fifty ended in another state."}, "notes": ["The moments are spins alone, and a site's is that within a sphere whose radius is about 0.4 of its atom's shortest bond.", "The values with spin–orbit coupling rest on a further run, with no atom moved and the spins started along c. All the others leave it out.", "Few compounds of Pa have been made, so a missing competing phase is likelier than usual.", "A partly filled 5f shell has several states in r²SCAN, and a calculation can end in one that is up to 0.1 eV per atom above the lowest, with another gap and another ranking of the magnetic orders.", "The moments on protactinium are the spins alone, without the orbital moment, which opposes the spin and is usually as large or larger. The real moments on protactinium, and their order, may be quite different, or they may vanish.", "r²SCAN puts the filled 5f levels of protactinium too high and the empty ones too low, so the real gap may be much wider than r²SCAN's, as it was by 1.5 to 2 eV in our tests of three dioxides.", "The ground state's two gaps alone don't show whether spin–orbit coupling has inverted the bands.", "With spin–orbit coupling a gap in r²SCAN is usually too narrow, unless the bands are inverted, so it needn't be nearer the real one than the gap without."], "caution": "Some of these results are doubtful; see the notes after them.", "structure": {"cell": {"a": 4.52, "b": 9.616, "c": 3.588}, "sites": [["Li", "4i", 0, 0.159, 0], ["Pa", "2c", 0.5, 0, 0.5], ["O", "2d", 0, 0, 0.5], ["O", "4i", 0, 0.355, 0]], "relaxed_in": "r²SCAN", "starting_structure": "a calculated one from the Alexandria database"}, "values": {"magnetic_order": "antiferromagnetic", "kind_of_order_is_decided_in_this_method": true, "net_moment_μB_per_formula_unit": 0.0, "site_moments_μB": {"Pa": [0.75, -0.75]}, "with_spin_orbit": {"sizes_of_spin_moments_μB": {"Pa": 0.7}}, "without_it_on_the_same_k_points": {"sizes_of_spin_moments_μB": {"Pa": 0.75}}, "list_of_orders": [{"order": "the ground state's order (spins opposed in all of the Pa–Pa pairs at 3.59 Å, all at 4.52 Å and half at 5.31 Å)", "energy_meV_per_magnetic_atom": -7.1}, {"order": "spins opposed in all of the Pa–Pa pairs at 3.59 Å, none at 4.52 Å and all at 5.31 Å", "energy_meV_per_magnetic_atom": -4.5}, {"order": "spins opposed in half of the Pa–Pa pairs at 3.59 Å, all at 4.52 Å and half at 5.31 Å", "energy_meV_per_magnetic_atom": -4.5}, {"order": "spins opposed in all of the Pa–Pa pairs at 3.59 Å, none at 4.52 Å and none at 5.31 Å", "energy_meV_per_magnetic_atom": -3.1}, {"order": "parallel spins", "energy_meV_per_magnetic_atom": 0}]}, "ground_state": {"method": "r²SCAN", "program": "dft", "energy_above_hull_meV_per_atom": 45}, "notes_on_the_results": {"notes": ["By their coarse meshes of k-points, the list's energies can be several meV off.", "Spins are opposed in all of the Pa–Pa pairs at 3.59 Å and in all at 4.52 Å. The spins form alternating (111) layers, 2.7 Å apart. The pairs that O bridges at over 140° are Pa–O–Pa at 4.52 Å (180°), all opposed.", "This is the lowest state found from eight collinear starts. The list's distances and energies, per Pa, are from rougher runs with fewer k-points, on the structure relaxed from parallel spins. With the full k-points, and relaxed only where that promised a gain, this state lies 7.0 meV per Pa below parallel spins. Relaxing this order promised next to no gain, so its structure is the one to which the parallel start relaxed. The list leaves out further states, from −2.1 up. In the list, the state at 0 is a metal."]}}